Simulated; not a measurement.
{"formula": "SrYF5", "space_group": "P4/mmm", "property": "effective masses", "method": {"name": "r²SCAN without spin–orbit coupling or phonons, as the bare bands' conductivity masses, averaged over each edge's carriers at 300 K", "program": "The DFT code and BoltzTraP2 26.3.1", "known_error": "We have no test on bands as narrow as its holes', whose masses depend strongly on the functional, and whose real carriers often hop as small polarons, while in our tests the electrons' masses of 12 semiconductors were 8% off HSE06's."}, "notes": ["A carrier's mass is the harmonic mean over directions.", "The distance to the next band is the least at one k-point, among the states within 0.1 eV of the edge.", "The remaining notes are on the crystal's structure and ground state.", "The gap of a halide in r²SCAN is typically 25 to 35% too narrow, by our tests."], "caution": "The crystal's structure or ground state is in some doubt; see the notes after the results.", "structure": {"cell": {"a": 3.796, "c": 6.307}, "sites": [["Sr", "1a", 0, 0, 0], ["Y", "1d", 0.5, 0.5, 0.5], ["F", "1c", 0.5, 0.5, 0], ["F", "4i", 0, 0.5, 0.3025]], "relaxed_in": "r²SCAN", "starting_structure": "a calculated one from the Alexandria database"}, "values": {"electron_mass_mₑ": 1.3, "electron_masses_by_direction_mₑ": {"in the ab plane": 1.2, "along c": 1.4}, "electron_density_of_states_mass_mₑ": 1.3, "effective_density_of_conduction_states_at_300_K_per_cm3": 3.5e+19, "conduction_bottom_at": "Γ", "distance_to_the_next_conduction_band_eV": 0.68, "hole_mass_mₑ": 8.5, "hole_masses_by_direction_mₑ": {"in the ab plane": 18, "along c": 4.2}, "hole_density_of_states_mass_mₑ": 13, "effective_density_of_valence_states_at_300_K_per_cm3": 1.1e+21, "valence_top_at": "X", "distance_to_the_next_valence_band_eV": 0.19}, "ground_state": {"method": "r²SCAN", "program": "dft", "energy_above_hull_meV_per_atom": 59, "magnetic_order": "none"}, "notes_on_the_results": {"notes": ["The remaining notes are on the crystal's structure and ground state.", "Another structure of this formula, one built by analogy with a form of BaYF₅, in space group C2/c, lies 43 meV per atom below the crystal."]}, "run_times": {"this_property": ["r²SCAN single point with band energies, 5 runs (7 atoms, 100 k-points): from 4 s (bands at 39 k-points) to 24 s (bands at 320 k-points) on 4 vCPUs (Intel Xeon), summing to 64 s.", "BoltzTraP2, band interpolation and Boltzmann transport (7 atoms, 4 bands, 356 irreducible k-points): 8 s on 4 vCPUs (AMD EPYC).", "Together these used 4.8 vCPU-minutes."]}}